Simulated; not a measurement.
{"formula": "K3Zn2O4", "space_group": "C2/c", "property": "plasma frequency and Fermi velocity", "method": {"name": "r²SCAN", "program": "The DFT code and BoltzTraP2 26.3.1", "known_error": "In our tests on 28 metals, its plasma frequencies missed the measured ones by 13% in the median and were mostly too high, most of all in the magnets Fe and FeSn, at 1.7 and 2.6 times the measured."}, "notes": ["BoltzTraP2 interpolated the bands from 548 irreducible k-points. The sums over the Fermi surface are at 300 K, without spin–orbit coupling. The plasma frequency is Drude's, unscreened. All electrons are taken to have one mean free path λ, which isn't calculated. Correlations that make electrons heavier are left out.", "These are the figures of the magnetic order that is given, and can change much with that order."], "caution": "The crystal's structure or ground state is in some doubt; see the notes after the results.", "values": {"plasma_frequency_eV": 0.95, "rms_fermi_velocity_1e5_m_per_s": 0.97, "resistivity_times_mean_free_path_1e-16_ohm_m2": 58.7, "lowest_plasma_frequency_eV": 0.68, "highest_plasma_frequency_eV": 1.24, "resistivity_times_mean_free_path_along_best_axis_1e-16_ohm_m2": 38.9, "resistivity_times_mean_free_path_along_worst_axis_1e-16_ohm_m2": 88.8, "spin_polarisation_of_current_percent": -100}, "structure": {"cell": {"a": 11.632, "b": 8.898, "c": 5.608, "beta": 92.36}, "sites": [["K", "4e", 0, 0.1001, 0.25], ["K", "8f", 0.1152, 0.3587, 0.538], ["Zn", "8f", 0.2091, 0.1163, 0.9261], ["O", "8f", 0.1332, 0.3067, 0.0204], ["O", "8f", 0.1721, 0.0641, 0.5968]], "relaxed_in": "r²SCAN", "starting_structure": "a calculated one from the Alexandria database"}, "ground_state": {"method": "r²SCAN", "program": "dft", "energy_above_hull_meV_per_atom": 53, "magnetic_order": "ferromagnetic"}, "notes_on_the_results": {"notes": ["The plasma frequency is 1.24 eV at 2° from c, 0.84 along b and 0.68 at 2° from the normal to the bc plane, with a root mean square of 0.95.", "The resistivity times λ is 38.9 × 10⁻¹⁶ Ω m² at 4° from c, 70.5 along b and 88.8 at 4° from the normal to the bc plane, with a harmonic mean of 58.7.", "The mean plasma frequency is 0.02 eV for the majority spin and 0.95 eV for the minority spin, which add in squares. In these sums the two spins have 0.00 and 0.59 states per eV and atom. With one relaxation time, the current's spin polarisation is 100%, in favour of the minority spin.", "The remaining notes are on the crystal's structure and ground state.", "DFT often gives a metal weak moments that the real one lacks, so this one's may not be real.", "The crystal's carriers and moments are those of holes in its anions' p bands. A functional without exact exchange spreads such holes too far, and so can a hybrid on the same symmetric structure. A real crystal would probably trap them, on single anions or in bonds between two, and not be a magnetic metal."]}, "run_times": {"this_property": ["r²SCAN single point with band energies, 5 runs (18 atoms, 320 k-points, spin-polarised): from 61 s (bands at 205 k-points) to 79 s (bands at 86 k-points) on 16 vCPUs, summing to 5.7 min.", "BoltzTraP2, band interpolation and Boltzmann transport, 3 runs (18 atoms, 13 bands): from 4 s (86 irreducible k-points) to 7 s (548 irreducible k-points) on 4 vCPUs (AMD EPYC), summing to 16 s.", "Together these used 92 vCPU-minutes."]}}